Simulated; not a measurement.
{"formula": "MgPt4Al3", "space_group": "Pmma", "property": "optical response and colour of a metal", "method": {"name": "r²SCAN", "program": "dft", "known_error": "In our tests on 21 metals, its reflectance near 633 nm missed the measured one by 4 percentage points in the median, but by 19 to 28 in copper, TiN and AuAl₂, and in an earlier test by 38 in VN."}, "notes": ["The spectrum is that of independent particles, without local fields or spin–orbit coupling. The free electrons' damping isn't calculated, but taken as 0.1 eV. The transitions between bands are smeared by 0.1 eV, and their lifetimes, which would smooth peaks and dips, are left out.", "A reflectance is a flat surface's at normal incidence, and the colour is that of its mirror reflection in daylight. They and ε are means over polarisations. The film is free-standing and has that mean ε, and the sunlight is AM1.5G. The sphere is far smaller than the wavelength, and a value for a range is a mean over photon energy.", "The lowest plasmon is taken as the first energy at which ε₁ rises through zero with an ε₂ under 2, or under 5 if that zero is sharp. The strongest peak of energy loss can lie far higher. Over 8 eV ε₁ often grazes zero, so the plasmon can be many eV wide, and another zero could have counted. Its energy hasn't been tested against measurement."], "values": {"unscreened_plasma_energy_of_free_electrons_eV": 6.05, "least_unscreened_plasma_energy_over_polarisations_eV": 4.85, "polarisation_of_plasmon_and_onset": "along c", "lowest_plasmon_eV": 19.36, "interband_onset_eV": null, "reflectance_percent": {"450 nm": 53, "550 nm": 58, "633 nm": 61, "650 nm": 62}, "permittivity_at_633_nm": {"ε1": -10, "ε2": 14}, "interband_ε2": {"0.5 eV": 46, "0.75 eV": 54, "1 eV": 51, "1.25 eV": 24, "1.5 eV": 19, "2 eV": 13, "3 eV": 9.3, "5 eV": 6.2}, "plasmonic_quality_−ε1/ε2_at_633_nm": 0.74, "colour_CIELAB": {"L*": 81, "a*": 1, "b*": 5, "C*": 5}, "sunlight_absorbed_by_an_opaque_piece_percent": 33, "daylight_through_a_10_nm_film_percent": 34, "width_of_hyperbolic_range_eV": 0.0, "absorption_of_a_small_sphere_in_water_um2_per_um3": {"400 to 700 nm": 19, "700 to 1350 nm": 5.2}, "mean_interband_ε2_from_800_to_2500_nm": 39}, "structure": {"cell": {"a": 8.998, "b": 5.695, "c": 4.557}, "sites": [["Mg", "2a", 0, 0, 0], ["Pt", "4h", 0, 0.2547, 0.5], ["Pt", "4k", 0.25, 0.2555, 0.07], ["Al", "2b", 0, 0.5, 0], ["Al", "2e", 0.25, 0, 0.5616], ["Al", "2f", 0.25, 0.5, 0.5694]], "relaxed_in": "r²SCAN", "starting_structure": "a calculated one from the Alexandria database"}, "ground_state": {"method": "r²SCAN", "program": "dft", "energy_above_hull_meV_per_atom": 66, "magnetic_order": "none"}, "notes_on_the_results": {"notes": ["The free electrons' plasma energy is 6.05 eV (6.1 along a, 4.8 along b and 7.0 along c). The plasmon is given for light polarised along c, where the crystal conducts best. That polarisation's ε₁ first rises through zero at 4.87 eV, but with an ε₂ of 5.4 that is too damped to count as a plasmon. The lowest zero that is sharp, or has little loss, is the plasmon at 19.36 eV.", "Up to 8 eV, the mean ε₂ of the transitions between bands has a local peak of 59 at 0.8 eV. For light polarised along c, the ε₂ of the transitions between bands is already over 1 at 0.3 eV, the lowest energy that is looked at, so no onset is given. A clear window, in which it stays under 1 just above the plasmon, is looked for only where the plasmon lies under 5 eV.", "At 633 nm, by axis, ε is −13 + 15i along a, 0.97 + 9.0i along b and −19 + 18i along c. Depending on the polarisation, it reflects 70% along a, 38% along b and 75% along c, a contrast of 37 points.", "The absorption of a small sphere of it in water has no strong, clear peak between 0.5 and 5 eV, but rises to 63 μm² per μm³ by 5 eV. The sphere's plasmon needs ε₁ near −3.5 and a small ε₂.", "From 1.86 eV to 4.90 eV, ε₁ is negative for one polarisation and positive for another, and that is the widest of several such stretches. But to count as hyperbolic it has to be larger in size than ε₂ in both, and no such range is 0.05 eV wide. Within that stretch it comes nearest at 2.48 eV, where ε is −6.3 + 11i along a, 5.9 + 9.2i along b and −12 + 9.0i along c."]}, "run_times": {"this_property": ["r²SCAN single point with independent-particle optics (16 atoms, 240 k-points, 60-point k-mesh for the optics, 206 bands, k·p interpolation between the k-points): 3.4 min on 4 vCPUs (Intel Xeon)."]}}